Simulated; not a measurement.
{"formula": "Ca2Rh", "space_group": "Fm-3m", "property": "orbital make-up of the electronic states", "method": {"name": "r²SCAN, with Löwdin's projections of the states", "program": "our DFT code", "known_error": "In our tests on 61 crystals, our DFT code and VASP agreed within 0.05 eV on a centre and 1 point on a share nine times in ten, but another choice of orbitals often changes a share by 10 to 60% of itself, and typically moves a centre by 0.1 eV, or by 0.3 for an early metal's d and 0.7 for a metal's p."}, "notes": ["Our DFT code projects the states on free atoms' orbitals, made orthogonal by Löwdin's method, and our own script averages over energy, so counts and shares are approximate.", "A shell's centre is the mean energy of the middle 80% of its filled states, over all its element's atoms, and its marks are the means around their 10% and 90% points. Its count includes its share of the bonds, so a formally empty shell has one too.", "Energies are from the Fermi level, and states are counted down to −12 eV. A shell may have gaps between its marks, so its centre is a mean and needn't be a level. Weight in a distant band can pull a mark far out, and the centre too.", "Densities of states are of both spins, and are converged to about 5%, except beside narrow peaks and in dips. Those at the Fermi level are averaged over about 0.1 eV, so beside a steep edge they take in its tail.", "The empty d shell of Ca is projected on for the shares, and not for the counts.", "The d shell of Ca is wide enough to take in part of the neighbours' states, so its weight at the Fermi level can be too high.", "The remaining notes are on the crystal's structure and ground state.", "A real form can lie above another if it is made at high pressure or temperature. DFT can also misrank two forms, as r²SCAN puts rutile above anatase, and hcp Co above bcc."], "caution": "Some of these results are doubtful; see the notes after them.", "structure": {"cell": {"a": 6.878}, "sites": [["Ca", "8c", 0.25, 0.25, 0.25], ["Rh", "4a", 0, 0, 0]], "relaxed_in": "r²SCAN", "starting_structure": "a calculated one from the Materials Project"}, "values": {"filled_shells": {"Rh 4d": {"electrons_per_atom": 9.2, "centre_eV": -1.53, "lower_mark_eV": -1.9, "upper_mark_eV": -1.3}}, "states_at_the_fermi_level_per_eV_per_atom": 0.85, "mean_states_per_eV_per_atom_in_ranges_from_the_fermi_level": {"−1.5 to 0 eV": 1.44, "−0.3 to 0 eV": 0.7, "0 to 0.3 eV": 0.78, "0 to 1.5 eV": 0.52}, "shares_at_the_fermi_level_percent": {"Ca 3d": 44, "Rh 4d": 13, "the rest": 43}, "states_at_the_fermi_level_per_eV_per_atom_of_its_element": {"Ca 3d": 0.56, "Rh 4d": 0.34}}, "ground_state": {"method": "r²SCAN", "program": "our DFT code", "energy_above_hull_meV_per_atom": 118, "magnetic_order": "none"}, "notes_on_the_results": {"notes": ["Within 1.5 eV of the Fermi level the density of states, per eV and atom and averaged over about 0.1 eV, is highest (8.42) at −1.40 eV. It stays above half of that from −1.63 to −1.32 eV. Within 1.5 eV of the Fermi level it is lowest (0.048) at −0.95 eV.", "The rest of the states lies in shells that aren't named, such as most elements' outer s, or in no orbital, as between the atoms. At the Fermi level it is so large that the named shells are a poor description. Most metals' empty p shells aren't projected on, so their neighbours' counts and shares take in part of that weight.", "The remaining notes are on the crystal's structure and ground state.", "Another structure of this formula, one from Alexandria in space group I4/mcm, lies 101 meV per atom below the crystal."]}, "run_times": {"this_property": ["Our DFT code, r²SCAN single point with density of states, 2 runs (3 atoms, 9×9×9 k-mesh, 17×17×17 k-mesh for the density of states): 11 s each on 4 vCPUs (AMD EPYC).", "Of these, the runs added for the analysis of the shells (methods run: r²SCAN) used 44 vCPU-seconds.", "Of these, the runs added for the analysis of the Fermi level (methods run: r²SCAN) used 44 vCPU-seconds.", "A calculation may also rest on runs that weren't added for it."]}}